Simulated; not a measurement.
{"formula": "Y5MgAg6", "space_group": "Immm", "property": "plasma frequency and Fermi velocity", "method": {"name": "r²SCAN", "program": "The DFT code and BoltzTraP2 26.3.1", "known_error": "In our tests on 28 metals, its plasma frequencies missed the measured ones by 13% in the median and were mostly too high, most of all in the magnets Fe and FeSn, at 1.7 and 2.6 times the measured."}, "notes": ["BoltzTraP2 interpolated the bands from 2236 irreducible k-points. The sums over the Fermi surface are at 300 K, without spin–orbit coupling. The plasma frequency is Drude's, unscreened. All electrons are taken to have one mean free path λ, which isn't calculated. Correlations that make electrons heavier are left out."], "values": {"plasma_frequency_eV": 3.7, "rms_fermi_velocity_1e5_m_per_s": 4.28, "resistivity_times_mean_free_path_1e-16_ohm_m2": 16.6, "lowest_plasma_frequency_eV": 3.36, "highest_plasma_frequency_eV": 4.17, "resistivity_times_mean_free_path_along_best_axis_1e-16_ohm_m2": 13.5, "resistivity_times_mean_free_path_along_worst_axis_1e-16_ohm_m2": 20.1}, "structure": {"cell": {"a": 5.067, "b": 7.161, "c": 15.212}, "sites": [["Y", "2a", 0, 0, 0], ["Y", "4i", 0, 0, 0.3351], ["Y", "4j", 0.5, 0, 0.1693], ["Mg", "2d", 0.5, 0, 0.5], ["Ag", "4h", 0, 0.2489, 0.5], ["Ag", "8l", 0, 0.256, 0.1617]], "relaxed_in": "r²SCAN", "starting_structure": "a calculated one from the Alexandria database"}, "ground_state": {"method": "r²SCAN", "program": "dft", "energy_above_hull_meV_per_atom": 23, "magnetic_order": "none"}, "notes_on_the_results": {"notes": ["The plasma frequency is 4.17 eV along b, 3.51 along a and 3.36 along c, with a root mean square of 3.70. On their own k-mesh, these sums have 0.66 states per eV and atom at the Fermi level.", "The resistivity times λ is 13.5 × 10⁻¹⁶ Ω m² along b, 17.7 along a and 20.1 along c, with a harmonic mean of 16.6."]}, "run_times": {"this_property": ["r²SCAN single point with band energies, 11 runs (12 atoms, 160 k-points): from 11 s (bands at 50 k-points) to 42 s (bands at 745 k-points) on 16 vCPUs, summing to 5.3 min.", "BoltzTraP2, band interpolation and Boltzmann transport, 5 runs (12 atoms, 7 bands): from 4 s (50 irreducible k-points) to 29 s (2,236 irreducible k-points) on 4 vCPUs (AMD EPYC), summing to 50 s.", "Together these used 88 vCPU-minutes."]}}